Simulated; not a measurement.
{"film": "amorphous In–Ga oxide (In:Ga = 1:1)", "defect": "none", "method": "Plane-wave PAW DFT in VASP 6.6.1, with the potentials In_d, Ga_d_GW, Zn, O and H, at 450 eV, in a periodic amorphous cell of about 72 metal atoms, made self-consistent at the one k-point (¼, ¼, ¼). Each run begins with a rough one in PBEsol, which in a charged cell gives a BRMIX warning, as it starts from neutral atoms. Every run is a single point at a structure that r²SCAN relaxed in our DFT code, in a cell that a learned potential had quenched. r²SCAN and LAK are meta-GGAs, and HSE06 is a screened hybrid. A quadrupole coupling, as NMR sees it, is C_Q = eQV_zz/h, where V_zz is the largest principal value in size of the electric field gradient at the nucleus, with the atoms at rest and no spin. η is that tensor's asymmetry, from 0 to 1, and near 1 the sign of C_Q means little. Q is 2.85783 for ²H, −25.58 for ¹⁷O, 772 for ¹¹⁵In, 107 for ⁷¹Ga and 122 for ⁶⁷Zn, in mb (Pyykkö, Mol. Phys. 116, 1328, 2018), the last good to 8%. The cores are frozen, so their polarisation is left out. Semicore r²SCAN frees the s and p shells under the metals' d shells, with their _sv_GW potentials at 520 eV. In, Ga and Zn count as bonded to O within 2.65, 2.35 and 2.5 Å, and to H within 2.45, 2.2 and 2.25, and H to O within 1.3.", "film's_making": "The film is modelled by 8 cubic, periodic and stoichiometric cells of 180 atoms, with no surface and no hydrogen of their own. A learned potential cooled each from a melt, at 10 K/ps from 1,900 to 700 K, at no pressure. r²SCAN relaxed the cells to zero pressure, though a cube keeps a shear stress of about 1 GPa, and aged them: it put a vacancy (neutral, and +2) or a proton at each O, or a hydride beside each metal atom, relaxed, undid that and relaxed again, and kept any form that was over 0.04 eV lower with no O–O or metal–metal bond. A wider search can still find lower ones. A sputtered or ALD film isn't made so, and its structure may differ.", "known_errors": "Against PySCF's r²SCAN with all electrons in 11 small molecules, the gradients at In, Ga and Zn were on average 10 to 12% too small with the usual potentials, and 2 to 4% with semicore ones, which free the next s and p shells. With either they were about 4% too small at O, and 3% too large at H. In four cells of amorphous InGaZnO₄, semicore potentials raised In's by 10%, Ga's by 9% and Zn's by 4%. No value here is corrected for that. In five defects' cells with the usual potentials, a cutoff of 600 eV or four k-points moved an element's in r²SCAN by under 1% on average. No larger cell was tried, and no second code has repeated a film.", "lab_check": "Against seven measured couplings of Zn, Ga and O in crystalline oxides and hydroxides, r²SCAN's median miss was 20%, which misses our bar of 15%, LAK's 20% and HSE06's 18%. r²SCAN's were 20 to 26% too small at three Ga, 43% at the one Zn, and up to 17% too large at three O. With semicore potentials, which we tried afterwards, its median miss was 18%. We found none at In or H, or in a film.", "series": "Quadrupole couplings: perfect cells of amorphous In–Ga oxide (In:Ga = 1:1)", "cell": {"name": "cell 8", "atoms": "In36 Ga36 O108", "side_Å": 13.16, "film's_density_g/cm³": 6.02}, "¹¹⁵In": {"columns": "the atom (and its neighbours), its shortest and longest bonds in Å, C_Q in MHz in r²SCAN, LAK, HSE06 and semicore r²SCAN, and η in r²SCAN", "rows": ["0 (5 O) 2.07 2.25 260 257 275 -291 0.97", "1 (6 O) 2.06 2.40 -219 -218 -231 -235 0.85", "2 (6 O) 2.07 2.36 179 179 187 188 0.63", "3 (6 O) 2.05 2.57 286 283 301 303 0.80", "4 (6 O) 2.00 2.60 -417 -416 -439 -438 0.79", "5 (5 O) 2.06 2.29 -159 -158 -166 -163 0.58", "6 (7 O) 2.08 2.38 -158 -158 -168 -151 0.66", "7 (6 O) 2.03 2.29 -228 -226 -239 -236 0.62", "8 (6 O) 2.12 2.31 -205 -203 -215 -230 0.62", "9 (5 O) 2.05 2.37 338 334 356 357 0.78", "10 (6 O) 2.13 2.29 148 146 155 159 0.64", "11 (5 O) 2.05 2.16 267 264 280 292 0.23", "12 (6 O) 2.08 2.38 283 280 297 306 0.43", "13 (5 O) 2.08 2.17 172 170 180 205 0.37", "14 (5 O) 2.08 2.26 206 202 216 226 0.34", "15 (5 O) 2.05 2.28 317 314 333 351 0.75", "16 (5 O) 2.05 2.37 -260 -257 -272 -282 0.72", "17 (6 O) 2.05 2.29 240 238 252 267 0.74", "18 (5 O) 2.07 2.28 334 331 349 373 0.78", "19 (6 O) 2.09 2.47 306 302 318 333 0.23", "20 (6 O) 2.08 2.39 260 258 272 282 0.29", "21 (5 O) 2.07 2.25 305 300 319 333 0.53", "22 (5 O) 2.12 2.16 281 277 294 316 0.34", "23 (6 O) 2.00 2.31 -294 -293 -311 -314 0.06", "24 (6 O) 2.09 2.51 189 188 197 -205 0.93", "25 (6 O) 2.17 2.30 -193 -191 -204 -214 0.47", "26 (5 O) 2.08 2.26 241 238 253 273 0.62", "27 (5 O) 2.11 2.21 118 117 126 139 0.51", "28 (6 O) 2.14 2.32 120 118 127 139 0.69", "29 (6 O) 2.10 2.24 -103 -102 -107 -107 0.08", "30 (6 O) 2.12 2.32 189 186 200 207 0.51", "31 (6 O) 2.09 2.29 -136 -135 -143 -148 0.41", "32 (5 O) 2.07 2.18 137 135 143 163 0.80", "33 (5 O) 2.04 2.25 374 372 390 399 0.41", "34 (5 O) 2.09 2.16 149 147 156 163 0.39", "35 (5 O) 2.06 2.20 -151 -148 -160 -168 0.93"], "mean_size_of_C_Q_MHz": {"all": {"r²SCAN": 228, "LAK": 226, "HSE06": 240, "semicore r²SCAN": 249}, "the 17 with 5 O": {"r²SCAN": 239, "LAK": 237, "HSE06": 251, "semicore r²SCAN": 264}, "the 18 with 6 O": {"r²SCAN": 222, "LAK": 220, "HSE06": 233, "semicore r²SCAN": 240}}}, "⁷¹Ga": {"columns": "the atom (and its neighbours), its shortest and longest bonds in Å, C_Q in MHz in r²SCAN, LAK, HSE06 and semicore r²SCAN, and η in r²SCAN", "rows": ["36 (5 O) 1.87 2.16 -17.2 -17.4 -17.8 -17.9 0.44", "37 (5 O) 1.86 2.17 -15.0 -15.1 -15.5 -16.6 0.53", "38 (4 O) 1.82 1.95 14.3 14.5 14.9 15.7 0.77", "39 (5 O) 1.86 2.08 -19.8 -19.9 -20.5 -21.3 0.71", "40 (4 O) 1.82 1.94 -15.0 -15.3 -15.7 -16.8 0.76", "41 (4 O) 1.86 1.96 19.4 19.6 20.0 20.7 0.83", "42 (5 O) 1.84 2.18 15.6 15.7 16.0 17.2 0.39", "43 (4 O) 1.83 1.90 -9.4 -9.5 -10.1 -10.3 0.94", "44 (5 O) 1.88 2.06 -16.0 -16.3 -16.5 -17.5 0.91", "45 (4 O) 1.84 1.89 19.2 19.3 20.0 20.4 0.35", "46 (4 O) 1.79 1.88 -18.9 -18.9 -19.7 -21.0 0.89", "47 (5 O) 1.85 2.06 10.1 10.2 10.4 11.1 0.80", "48 (4 O) 1.81 1.87 23.8 23.9 24.8 25.7 0.35", "49 (4 O) 1.79 1.89 -17.7 -17.8 -18.6 -19.2 0.82", "50 (5 O) 1.89 2.19 -20.2 -20.4 -20.8 -22.3 0.34", "51 (4 O) 1.78 1.88 -11.7 -11.7 -12.3 -13.0 0.10", "52 (4 O) 1.80 1.91 -16.2 -16.2 -16.9 -18.0 0.92", "53 (4 O) 1.83 1.88 17.1 17.1 17.6 18.7 0.32", "54 (4 O) 1.81 1.86 16.4 16.4 16.9 17.4 0.63", "55 (5 O) 1.82 2.09 -14.2 -14.3 -14.8 -15.1 0.28", "56 (5 O) 1.89 2.15 15.2 15.3 15.8 16.9 0.91", "57 (5 O) 1.81 2.09 -15.3 -15.5 -15.9 -17.0 0.52", "58 (5 O) 1.82 2.32 20.1 20.4 20.6 21.4 0.75", "59 (4 O) 1.83 1.89 -14.2 -14.2 -14.8 -15.9 0.46", "60 (4 O) 1.83 1.88 30.9 30.9 31.8 33.3 0.06", "61 (5 O) 1.85 2.07 -13.0 -13.1 -13.4 -13.9 0.53", "62 (4 O) 1.83 1.89 -16.0 -16.1 -16.7 -17.8 0.91", "63 (4 O) 1.83 1.87 -17.5 -17.4 -18.2 -18.8 0.73", "64 (4 O) 1.77 1.88 17.4 17.2 18.1 18.9 0.92", "65 (5 O) 1.91 2.03 24.0 24.0 24.6 26.4 0.47", "66 (5 O) 1.87 2.02 15.5 15.6 16.1 16.7 0.71", "67 (4 O) 1.82 1.86 16.5 16.4 17.1 18.3 0.31", "68 (4 O) 1.86 1.90 -12.8 -12.7 -13.2 -14.4 0.70", "69 (5 O) 1.88 2.07 -21.3 -21.6 -22.1 -23.0 0.57", "70 (5 O) 1.94 2.03 20.3 20.2 21.1 22.0 0.18", "71 (4 O) 1.83 1.88 -17.8 -17.7 -18.4 -19.4 0.75"], "mean_size_of_C_Q_MHz": {"all": {"r²SCAN": 17.1, "LAK": 17.2, "HSE06": 17.7, "semicore r²SCAN": 18.6}, "the 20 with 4 O": {"r²SCAN": 17.1, "LAK": 17.2, "HSE06": 17.8, "semicore r²SCAN": 18.7}, "the 16 with 5 O": {"r²SCAN": 17.0, "LAK": 17.2, "HSE06": 17.6, "semicore r²SCAN": 18.5}}}, "¹⁷O": {"columns": "the atom (and its neighbours), its shortest and longest bonds in Å, C_Q in MHz in r²SCAN, LAK, HSE06 and semicore r²SCAN, and η in r²SCAN", "rows": ["72 (InGa2) 1.85 2.20 5.64 5.33 5.82 5.65 0.29", "73 (In2Ga) 1.83 2.16 4.51 4.21 4.68 4.50 0.71", "74 (InGa2) 1.86 2.08 4.63 4.29 4.84 4.64 0.86", "75 (In2Ga) 1.81 2.17 2.62 2.43 2.79 2.63 0.93", "76 (In2Ga) 1.81 2.13 5.73 5.35 5.96 5.73 0.29", "77 (InGa2) 1.83 2.16 5.19 4.89 5.34 5.20 0.03", "78 (InGa2) 1.86 2.03 4.20 3.95 4.38 4.20 0.17", "79 (In2Ga2) 1.92 2.39 2.82 2.63 2.96 2.82 0.69", "80 (In2Ga) 1.85 2.13 4.79 4.38 5.07 4.79 0.40", "81 (Ga3) 1.88 1.97 5.30 5.05 5.45 5.30 0.56", "82 (InGa2) 1.81 2.21 5.83 5.46 6.02 5.84 0.26", "83 (InGa2) 1.78 2.14 5.97 5.59 6.16 5.98 0.62", "84 (Ga3) 1.86 1.99 5.71 5.29 5.95 5.73 0.08", "85 (In2Ga) 1.83 2.21 4.49 4.20 4.70 4.48 0.12", "86 (InGa2) 1.85 2.11 6.24 5.92 6.42 6.25 0.33", "87 (In2Ga2) 1.89 2.29 -2.44 -2.36 -2.46 -2.44 0.52", "88 (In3Ga) 1.94 2.25 -2.15 -2.01 -2.24 -2.15 0.91", "89 (In2Ga) 1.85 2.09 5.02 4.62 5.26 5.02 0.36", "90 (In4) 2.11 2.33 -1.62 -1.51 -1.73 -1.60 0.71", "91 (In2Ga) 1.85 2.26 2.85 2.78 2.87 2.85 0.94", "92 (InGa2) 1.88 2.17 4.47 4.13 4.67 4.48 0.64", "93 (InGa2) 1.86 2.17 5.02 4.74 5.17 5.02 0.56", "94 (In4) 2.16 2.27 2.71 2.53 2.81 2.68 0.31", "95 (In2Ga) 1.84 2.13 5.53 5.11 5.78 5.52 0.42", "96 (InGa2) 1.79 2.16 5.82 5.39 6.01 5.81 0.37", "97 (In3Ga) 1.99 2.38 1.46 1.30 1.59 1.46 0.60", "98 (InGa2) 1.89 2.11 -2.90 -2.63 -3.11 -2.91 0.67", "99 (InGa2) 1.86 2.09 5.81 5.39 6.03 5.82 0.05", "100 (In2Ga) 1.83 2.15 4.15 3.89 4.29 4.15 0.43", "101 (In3Ga) 1.87 2.60 3.53 3.31 3.71 3.55 0.85", "102 (In3Ga) 1.87 2.31 -3.29 -3.17 -3.38 -3.29 0.32", "103 (In2Ga) 1.84 2.24 4.63 4.25 4.89 4.64 0.91", "104 (In2Ga2) 1.85 2.31 -1.65 -1.63 -1.65 -1.65 0.14", "105 (InGa2) 1.85 2.19 2.95 2.80 3.09 2.96 0.67", "106 (Ga2) 1.77 1.79 -5.49 -5.15 -5.71 -5.51 0.62", "107 (In3) 2.15 2.29 3.56 3.34 3.76 3.57 0.45", "108 (In3Ga) 2.07 2.19 1.78 1.64 1.90 1.78 0.76", "109 (In2Ga) 1.80 2.21 4.46 4.11 4.71 4.47 0.93", "110 (In2Ga) 1.89 2.13 3.23 3.04 3.32 3.24 0.56", "111 (In3Ga) 2.01 2.29 -2.75 -2.49 -2.97 -2.73 0.75", "112 (In3Ga) 1.86 2.29 -1.99 -1.88 -2.04 -2.00 0.75", "113 (In2Ga2) 1.89 2.28 -2.81 -2.75 -2.84 -2.83 0.66", "114 (InGa3) 1.94 2.25 4.32 4.14 4.47 4.34 0.56", "115 (In3) 2.05 2.14 5.27 4.77 5.57 5.26 0.74", "116 (In2Ga2) 1.94 2.21 2.60 2.58 2.60 2.62 0.29", "117 (In2Ga) 1.91 2.12 3.80 3.41 4.08 3.80 0.61", "118 (InGa2) 1.83 2.09 5.75 5.31 5.98 5.75 0.33", "119 (In2Ga) 1.86 2.18 5.41 5.02 5.68 5.41 0.36", "120 (In2Ga) 1.84 2.12 3.75 3.53 3.91 3.75 0.87", "121 (InGa2) 1.86 2.20 4.49 4.17 4.71 4.51 0.29", "122 (InGa2) 1.84 2.14 5.22 4.94 5.36 5.22 0.36", "123 (In2Ga) 1.88 2.08 5.70 5.27 5.96 5.70 0.39", "124 (In2Ga) 1.86 2.12 3.62 3.34 3.85 3.62 0.68", "125 (In3Ga) 1.86 2.35 2.02 1.87 2.17 2.03 0.93", "126 (In2Ga) 1.91 2.12 3.91 -3.55 4.15 3.90 0.93", "127 (In2Ga2) 1.87 2.47 -3.43 -3.38 -3.45 -3.44 0.71", "128 (In2Ga2) 1.88 2.26 2.25 2.17 2.29 2.26 0.32", "129 (In2Ga) 1.81 2.23 4.08 3.79 4.27 4.08 0.22", "130 (In2Ga) 1.88 2.17 5.63 5.19 5.90 5.63 0.53", "131 (In2Ga2) 1.94 2.25 -2.49 -2.42 2.63 2.49 1.00", "132 (In2Ga2) 1.84 2.57 3.70 3.49 3.87 3.72 0.51", "133 (Ga3) 1.86 1.91 6.48 6.12 6.67 6.50 0.23", "134 (InGa2) 1.85 2.16 4.60 -4.35 4.84 -4.61 1.00", "135 (InGa2) 1.83 2.05 4.51 4.14 4.75 4.51 0.18", "136 (Ga3) 1.84 1.94 4.69 4.37 4.92 4.71 0.69", "137 (In2Ga2) 1.89 2.29 2.78 2.59 2.92 2.80 0.73", "138 (InGa2) 1.84 2.05 5.30 4.87 5.56 5.31 0.22", "139 (In2Ga) 1.85 2.22 4.48 4.14 4.72 4.49 0.82", "140 (In3) 2.07 2.16 2.93 -2.73 3.15 2.92 1.00", "141 (In2Ga2) 1.89 2.31 2.99 2.90 3.02 2.99 0.95", "142 (In4) 2.12 2.37 2.58 2.39 2.74 2.55 0.63", "143 (Ga3) 1.82 1.88 5.40 5.06 5.60 5.42 0.35", "144 (In2Ga) 1.83 2.11 5.48 5.02 5.75 5.48 0.19", "145 (Ga3) 1.85 1.89 4.49 4.21 4.65 4.51 0.42", "146 (InGa2) 1.84 2.19 3.46 3.22 3.62 3.46 0.41", "147 (InGa2) 1.83 2.20 4.75 4.45 4.93 4.76 0.51", "148 (In2Ga2) 1.94 2.21 2.83 2.67 2.98 2.82 0.37", "149 (InGa2) 1.81 2.13 5.95 5.65 6.10 5.96 0.19", "150 (In3Ga) 1.90 2.29 2.32 2.17 2.44 2.31 0.27", "151 (In3Ga) 1.97 2.40 4.33 4.07 4.52 4.32 0.72", "152 (In4) 2.07 2.25 2.61 2.39 -2.78 2.61 0.99", "153 (In2Ga) 1.82 2.10 4.65 4.29 4.90 4.65 0.38", "154 (In2Ga) 1.91 2.14 5.74 5.33 6.00 5.74 0.32", "155 (In2Ga) 1.86 2.11 4.81 4.48 5.04 4.81 0.19", "156 (In2Ga) 1.82 2.29 4.51 4.27 4.69 4.52 0.89", "157 (In3) 2.07 2.09 5.27 4.81 5.59 5.25 0.34", "158 (InGa2) 1.89 2.17 -4.31 -4.16 -4.38 -4.33 0.92", "159 (In2Ga2) 1.91 2.32 3.17 2.93 3.37 3.17 0.85", "160 (InGa3) 1.97 2.51 3.98 3.75 4.10 3.98 0.88", "161 (InGa2) 1.90 2.13 4.28 4.00 4.49 4.28 0.53", "162 (In3Ga) 1.89 2.37 -2.30 -2.22 -2.36 -2.31 0.38", "163 (In2Ga) 1.83 2.36 5.55 5.16 5.80 5.56 0.29", "164 (InGa3) 1.84 2.23 1.61 1.48 1.75 1.62 0.57", "165 (In3Ga) 1.97 2.20 -2.23 -2.11 -2.33 -2.20 0.34", "166 (In3Ga) 1.90 2.38 -3.90 -3.71 -4.03 -3.90 0.75", "167 (InGa2) 1.83 2.31 4.05 3.80 4.23 4.07 0.39", "168 (In2Ga) 1.86 2.16 4.54 4.26 4.74 4.54 0.47", "169 (In2Ga2) 1.82 2.20 -2.11 -2.01 -2.20 -2.12 0.88", "170 (In2Ga) 1.87 2.12 6.29 5.93 6.50 6.29 0.35", "171 (InGa2) 1.84 2.07 6.01 5.61 6.21 6.02 0.21", "172 (InGa2) 1.82 2.08 5.00 4.58 5.25 5.01 0.32", "173 (InGa2) 1.90 2.30 5.17 4.96 5.31 5.19 0.49", "174 (In3Ga) 1.90 2.32 -2.84 -2.74 -2.91 -2.85 0.83", "175 (In3Ga) 2.03 2.32 -3.11 -2.95 -3.20 -3.10 0.38", "176 (In3Ga) 2.09 2.51 -3.62 -3.34 -3.83 -3.61 0.24", "177 (In3) 2.06 2.14 6.02 5.59 6.30 6.02 0.42", "178 (In2Ga) 1.82 2.09 4.89 4.57 5.06 4.88 0.75", "179 (In2Ga) 1.85 2.13 5.12 4.68 5.40 5.12 0.05"], "mean_size_of_C_Q_MHz": {"all": {"r²SCAN": 4.1, "LAK": 3.84, "HSE06": 4.28, "semicore r²SCAN": 4.11}, "the 70 with 3 metals": {"r²SCAN": 4.81, "LAK": 4.48, "HSE06": 5.02, "semicore r²SCAN": 4.81}, "the 37 with 4 metals": {"r²SCAN": 2.73, "LAK": 2.59, "HSE06": 2.84, "semicore r²SCAN": 2.73}}}, "run_times": ["r²SCAN ground state, with core levels and field gradients, in VASP (180 atoms): 702 s on 16 vCPUs (AMD EPYC).", "LAK ground state, with core levels and field gradients, in VASP (180 atoms): 695 s on 16 vCPUs (Intel Xeon).", "HSE06 ground state, with core levels and field gradients, in VASP (180 atoms): 2,537 s on 16 vCPUs (Intel Xeon).", "semicore r²SCAN ground state, with core levels and field gradients, in VASP (180 atoms): 1,986 s on 16 vCPUs (Intel Xeon)."]}